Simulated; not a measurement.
{"material": "Cr(110) on Ti-ended Ti₂AlN(0001) (211 MAX structure)", "family": "metal films on conducting carbides and nitrides", "design": {"metal": "Cr(110)", "substrate": "Ti2AlN(0001):Ti"}, "interface": "Cr(110) on Ti-ended Ti₂AlN(0001) (211 MAX structure)", "metal_structure": "bcc", "model": "A clean film on a clean face, at 0 K. It is strained to a common cell with at least six of its atoms to a layer, and never to a smaller one or a multiple of that, even where the two lattices match, so it usually meets the face at many different sites. The work of adhesion is the work to part them, or twice the metal's surface energy if that is less. The contact angle follows from it by the Young–Dupré equation.", "method": "r²SCAN+rVV10 with PAW at 450 eV, in our DFT code. The learned potential PET-MAD searched for the face's reconstruction and the film's placing, and DFT relaxed the lowest that it found, with the ceramic's lower half held and the film's outer layers rigid. There is no dipole correction. Each material's crystal and surface energy, and an insulator's band edges, were calculated once beforehand, and aren't among this design's timed runs.", "check_against_measurements": {"summary": "The work of adhesion was compared with published wetting, mostly read at second hand (Samsonov 1980, Xiao 1996, Nicholas 1998, Frage 2002, and others). Nearly all is of liquid drops, whose works were divided by 0.78, the median ratio of the liquids' measured tensions to the calculated surface energies. Only six pairs on these crystals were scored, too few for a verdict. Changes between Ag, Cu, Co and Ni on TiN were 0.89 J/m² off, against 1.68 for predicting none. The one change of substrate was 2.7 J/m² off, against a single doubtful angle for Co on ZrN, so the least change is supported only for a change of metal. On TiN and TiC, Ag, Cu, Co and Sn came out 0.5 to 1.2 J/m² too high. Pairs that reacted in the laboratory or were disputed were left out, though some are allowed here, such as Co on TiC. The angle was not scored, and the height is unchecked. Those six are all on the rock salt structure. Two that were found later, Cu on Mo₂C and Ag on Ti₂SnC, were missed by 0.1 and 0.2 J/m². The second was calculated to wet fully, so its value is just twice silver's surface energy. The other structures are unchecked, as are films of Sb, Bi and compounds.", "properties": {"work of adhesion": {"bar": "missed, with an error in a change of 1.30 J/m² where at most 0.45 was allowed, on 4 independent changes where 8 were needed", "least_change_taken_as_resolved": "1.5 J/m²"}}}, "warnings": ["This face's ending names its highest atoms, or an ionic crystal's highest cation, which needn't make up its whole outer plane.", "This method makes chromium far too magnetic, with 2.4 to 2.8 μB inside test films and a lattice constant of 2.945 Å in our DFT code, and 2.7 μB and 2.950 Å for the crystal in VASP, against a measured 0.62 μB and 2.884 Å (as quoted by Harris-Lee et al. 2021, arXiv:2103.02532). Held nonmagnetic, in cells of other strains, its surface energy was a quarter higher, and its work to part about 0.1 J/m² higher on three oxides and 1.0 higher on one nitride. So its values needn't be real chromium's.", "The pair was screened for reactions by a potential with no spin, which can miss this metal's."], "work_of_adhesion_J_per_m2": 4.69, "work_to_part_J_per_m2": 4.69, "work_to_part_before_sides_relax_J_per_m2": 4.76, "work_to_part_by_PET_MAD_J_per_m2": 5.4, "given_back_as_sides_relax_J_per_m2": {"film": 0.03, "ceramic": 0.04}, "contact_angle_degrees": 60, "metal_surface_energy_J_per_m2": 3.13, "ceramic_surface_energy_mean_of_both_faces_J_per_m2": 2.55, "first_layer_above_highest_ceramic_atom_angstrom": 2.37, "first_layer_to_nearest_ceramic_atom": {"Cr–Al": {"least_angstrom": 7.03, "mean_angstrom": 7.05, "film_atoms": 12, "film_atoms_near_the_least": 12, "near_means_within_angstrom": 0.35}, "Cr–Ti": {"least_angstrom": 2.52, "mean_angstrom": 2.67, "film_atoms": 12, "film_atoms_near_the_least": 12, "near_means_within_angstrom": 0.35}, "Cr–N": {"least_angstrom": 3.6, "mean_angstrom": 3.7, "film_atoms": 12, "film_atoms_near_the_least": 12, "near_means_within_angstrom": 0.35}}, "in_the_top_angstrom_of_a_cell_of_the_bare_face": "1 Ti", "area_angstrom2": 76.4, "film_principal_strains": [0.0296, 0.0088], "angle_as_laid_between_film_shortest_in_plane_bond_and_face_shortest_repeat_degrees": 19.1, "k_mesh": [5, 2, 1], "crystals": ["Ti₂AlN is indexed in P63/mmc, with a = 2.971 Å, c = 13.601 Å, as DFT relaxed it. It started from the Materials Project's entry mp-4978, which PET-MAD relaxed first."], "structure_relaxed_by_PET_MAD": {"cell_angstrom": [[-0.0, 5.146, 0.0], [-14.855, 0.0, 0.0], [0.0, 0.0, 30.53]], "elements": ["Al", "Al", "Al", "Al", "Al", "Al", "Al", "Al", "Al", "Al", "Ti", "Ti", "Ti", "Ti", "Ti", "Ti", "Ti", "Ti", "Ti", "Ti", "N", "N", "N", "N", "N", "N", "N", "N", "N", "N", "Ti", "Ti", "Ti", "Ti", "Ti", "Ti", "Ti", "Ti", "Ti", "Ti", "Al", "Al", "Al", "Al", "Al", "Al", "Al", "Al", "Al", "Al", "Ti", "Ti", "Ti", "Ti", "Ti", "Ti", "Ti", "Ti", "Ti", "Ti", "N", "N", "N", "N", "N", "N", "N", "N", "N", "N", "Ti", "Ti", "Ti", "Ti", "Ti", "Ti", "Ti", "Ti", "Ti", "Ti", "Cr", "Cr", "Cr", "Cr", "Cr", "Cr", "Cr", "Cr", "Cr", "Cr", "Cr", "Cr", "Cr", "Cr", "Cr", "Cr", "Cr", "Cr", "Cr", "Cr", "Cr", "Cr", "Cr", "Cr", "Cr", "Cr", "Cr", "Cr", "Cr", "Cr", "Cr", "Cr", "Cr", "Cr", "Cr", "Cr", "Cr", "Cr", "Cr", "Cr", "Cr", "Cr", "Cr", "Cr", "Cr", "Cr", "Cr", "Cr"], "positions_angstrom": [[-11.884, 1.715, 5.5], [-13.369, 4.288, 5.5], [-8.913, 1.715, 5.5], [-10.398, 4.288, 5.5], [-5.942, 1.715, 5.5], [-7.427, 4.288, 5.5], [-2.971, 1.715, 5.5], [-4.456, 4.288, 5.5], [0.0, 1.715, 5.5], [-1.485, 4.288, 5.5], [-10.398, 0.858, 7.725], [-11.884, 3.43, 7.725], [-7.427, 0.858, 7.725], [-8.913, 3.43, 7.725], [-4.456, 0.858, 7.725], [-5.942, 3.43, 7.725], [-1.485, 0.858, 7.725], [-2.971, 3.43, 7.725], [-13.369, 0.858, 7.725], [0.0, 3.43, 7.725], [-11.884, 5.146, 8.906], [-13.369, 2.573, 8.906], [-8.913, 5.146, 8.906], [-10.398, 2.573, 8.906], [-5.942, 5.146, 8.906], [-7.427, 2.573, 8.906], [-2.971, 5.146, 8.906], [-4.456, 2.573, 8.906], [0.0, 5.146, 8.906], [-1.485, 2.573, 8.906], [-11.884, 1.715, 10.068], [-13.369, 4.288, 10.068], [-8.913, 1.715, 10.068], [-10.398, 4.288, 10.068], [-5.942, 1.715, 10.068], [-7.427, 4.288, 10.068], [-2.971, 1.715, 10.068], [-4.456, 4.288, 10.068], [-0.0, 1.715, 10.068], [-1.486, 4.288, 10.068], [-10.391, 0.854, 12.298], [-11.873, 3.431, 12.297], [-7.428, 0.856, 12.295], [-8.91, 3.43, 12.3], [-4.446, 0.858, 12.297], [-5.94, 3.435, 12.294], [-1.482, 0.857, 12.3], [-2.964, 3.427, 12.298], [-13.367, 0.862, 12.294], [-0.001, 3.428, 12.295], [-11.876, 1.713, 14.526], [-13.357, 4.289, 14.524], [-8.908, 1.698, 14.536], [-10.381, 4.277, 14.533], [-5.93, 1.716, 14.524], [-7.427, 4.29, 14.534], [-2.953, 1.704, 14.533], [-4.449, 4.286, 14.526], [0.0, 1.717, 14.534], [-1.481, 4.271, 14.536], [-11.896, 5.137, 15.673], [-13.354, 2.589, 15.673], [-8.892, 5.143, 15.732], [-10.384, 2.54, 15.684], [-5.927, 5.162, 15.673], [-7.423, 2.578, 15.664], [-2.957, 5.113, 15.684], [-4.469, 2.564, 15.673], [0.004, 5.151, 15.664], [-1.465, 2.57, 15.732], [-10.441, 0.775, 16.871], [-11.827, 3.411, 16.888], [-7.365, 0.909, 16.862], [-8.922, 3.411, 16.884], [-4.4, 0.838, 16.888], [-5.96, 3.463, 16.868], [-1.494, 0.838, 16.884], [-3.014, 3.348, 16.871], [-13.388, 0.89, 16.868], [0.063, 3.482, 16.862], [-2.802, 1.467, 19.124], [-0.339, 2.982, 19.206], [-5.173, 4.802, 19.106], [-10.046, 1.575, 19.162], [-7.583, 3.119, 19.14], [-12.62, 4.802, 19.095], [-2.618, 4.148, 19.162], [-0.156, 0.546, 19.14], [-5.193, 2.23, 19.095], [-10.229, 4.04, 19.124], [-7.766, 0.409, 19.206], [-12.6, 2.23, 19.106], [-3.948, 3.133, 21.042], [-1.471, 4.871, 21.024], [-6.42, 1.387, 21.036], [-11.409, 3.129, 21.026], [-8.913, 4.826, 21.022], [-13.814, 1.386, 21.021], [-1.486, 2.254, 21.022], [-13.847, 3.96, 21.036], [-3.982, 0.556, 21.026], [-8.899, 2.298, 21.024], [-6.386, 3.959, 21.021], [-11.376, 0.56, 21.042], [-2.712, 1.406, 22.947], [-0.236, 3.121, 22.947], [-5.188, 4.836, 22.947], [-10.139, 1.406, 22.947], [-7.664, 3.121, 22.947], [-12.615, 4.836, 22.947], [-2.712, 3.979, 22.947], [-0.236, 0.548, 22.947], [-5.188, 2.263, 22.947], [-10.139, 3.979, 22.947], [-7.664, 0.548, 22.947], [-12.615, 2.263, 22.947], [-3.95, 3.121, 25.029], [-1.474, 4.836, 25.029], [-6.426, 1.406, 25.029], [-11.377, 3.121, 25.029], [-8.902, 4.836, 25.029], [-13.853, 1.406, 25.029], [-1.474, 2.263, 25.03], [-13.853, 3.979, 25.03], [-3.95, 0.548, 25.03], [-8.902, 2.263, 25.03], [-6.426, 3.979, 25.03], [-11.377, 0.548, 25.03]]}, "structure_relaxed_by_DFT": {"cell_angstrom": [[-0.0, 5.146, 0.0], [-14.855, 0.0, 0.0], [0.0, 0.0, 30.53]], "elements": ["Al", "Al", "Al", "Al", "Al", "Al", "Al", "Al", "Al", "Al", "Ti", "Ti", "Ti", "Ti", "Ti", "Ti", "Ti", "Ti", "Ti", "Ti", "N", "N", "N", "N", "N", "N", "N", "N", "N", "N", "Ti", "Ti", "Ti", "Ti", "Ti", "Ti", "Ti", "Ti", "Ti", "Ti", "Al", "Al", "Al", "Al", "Al", "Al", "Al", "Al", "Al", "Al", "Ti", "Ti", "Ti", "Ti", "Ti", "Ti", "Ti", "Ti", "Ti", "Ti", "N", "N", "N", "N", "N", "N", "N", "N", "N", "N", "Ti", "Ti", "Ti", "Ti", "Ti", "Ti", "Ti", "Ti", "Ti", "Ti", "Cr", "Cr", "Cr", "Cr", "Cr", "Cr", "Cr", "Cr", "Cr", "Cr", "Cr", "Cr", "Cr", "Cr", "Cr", "Cr", "Cr", "Cr", "Cr", "Cr", "Cr", "Cr", "Cr", "Cr", "Cr", "Cr", "Cr", "Cr", "Cr", "Cr", "Cr", "Cr", "Cr", "Cr", "Cr", "Cr", "Cr", "Cr", "Cr", "Cr", "Cr", "Cr", "Cr", "Cr", "Cr", "Cr", "Cr", "Cr"], "positions_angstrom": [[-11.884, 1.715, 5.5], [-13.369, 4.288, 5.5], [-8.913, 1.715, 5.5], [-10.398, 4.288, 5.5], [-5.942, 1.715, 5.5], [-7.427, 4.288, 5.5], [-2.971, 1.715, 5.5], [-4.456, 4.288, 5.5], [0.0, 1.715, 5.5], [-1.485, 4.288, 5.5], [-10.398, 0.858, 7.725], [-11.884, 3.43, 7.725], [-7.427, 0.858, 7.725], [-8.913, 3.43, 7.725], [-4.456, 0.858, 7.725], [-5.942, 3.43, 7.725], [-1.485, 0.858, 7.725], [-2.971, 3.43, 7.725], [-13.369, 0.858, 7.725], [0.0, 3.43, 7.725], [-11.884, 5.146, 8.906], [-13.369, 2.573, 8.906], [-8.913, 5.146, 8.906], [-10.398, 2.573, 8.906], [-5.942, 5.146, 8.906], [-7.427, 2.573, 8.906], [-2.971, 5.146, 8.906], [-4.456, 2.573, 8.906], [0.0, 5.146, 8.906], [-1.485, 2.573, 8.906], [-11.884, 1.715, 10.068], [-13.369, 4.288, 10.068], [-8.913, 1.715, 10.068], [-10.398, 4.288, 10.068], [-5.942, 1.715, 10.068], [-7.427, 4.288, 10.068], [-2.971, 1.715, 10.068], [-4.456, 4.288, 10.068], [0.0, 1.715, 10.068], [-1.486, 4.288, 10.068], [-10.388, 0.855, 12.296], [-11.876, 3.432, 12.294], [-7.422, 0.859, 12.292], [-8.91, 3.428, 12.296], [-4.448, 0.859, 12.294], [-5.936, 3.434, 12.292], [-1.483, 0.855, 12.296], [-2.961, 3.428, 12.296], [-13.364, 0.861, 12.292], [0.005, 3.432, 12.292], [-11.867, 1.715, 14.525], [-13.356, 4.293, 14.528], [-8.901, 1.708, 14.535], [-10.382, 4.287, 14.528], [-5.929, 1.72, 14.528], [-7.421, 4.297, 14.527], [-2.954, 1.714, 14.528], [-4.44, 4.288, 14.525], [0.007, 1.724, 14.527], [-1.474, 4.281, 14.535], [-11.884, 5.141, 15.692], [-13.343, 2.583, 15.674], [-8.892, 5.145, 15.717], [-10.382, 2.554, 15.69], [-5.916, 5.156, 15.674], [-7.418, 2.59, 15.675], [-2.954, 5.127, 15.69], [-4.456, 2.568, 15.692], [0.009, 5.162, 15.675], [-1.465, 2.572, 15.717], [-10.414, 0.805, 16.863], [-11.834, 3.413, 16.867], [-7.367, 0.9, 16.848], [-8.917, 3.429, 16.856], [-4.407, 0.84, 16.867], [-5.946, 3.462, 16.844], [-1.49, 0.856, 16.856], [-2.986, 3.378, 16.863], [-13.373, 0.889, 16.844], [0.061, 3.473, 16.848], [-2.79, 1.462, 19.207], [-0.334, 3.052, 19.302], [-5.237, 4.812, 19.203], [-10.162, 1.505, 19.29], [-7.676, 3.082, 19.236], [-12.673, 4.806, 19.206], [-2.735, 4.078, 19.29], [-0.249, 0.509, 19.236], [-5.245, 2.234, 19.206], [-10.218, 4.035, 19.207], [-7.761, 0.479, 19.302], [-12.664, 2.24, 19.203], [-4.001, 3.131, 21.32], [-1.517, 4.847, 21.331], [-6.465, 1.393, 21.32], [-11.428, 3.134, 21.324], [-8.956, 4.837, 21.33], [-13.893, 1.395, 21.324], [-1.528, 2.264, 21.33], [-13.892, 3.966, 21.32], [-4.001, 0.561, 21.324], [-8.944, 2.274, 21.331], [-6.465, 3.968, 21.324], [-11.428, 0.558, 21.32], [-2.755, 1.408, 23.397], [-0.28, 3.123, 23.397], [-5.231, 4.838, 23.397], [-10.183, 1.408, 23.397], [-7.707, 3.123, 23.397], [-12.658, 4.838, 23.397], [-2.755, 3.981, 23.397], [-0.28, 0.55, 23.397], [-5.231, 2.266, 23.397], [-10.183, 3.981, 23.397], [-7.707, 0.55, 23.397], [-12.658, 2.266, 23.397], [-3.993, 3.123, 25.48], [-1.518, 4.838, 25.48], [-6.469, 1.408, 25.48], [-11.421, 3.123, 25.48], [-8.945, 4.838, 25.48], [-13.896, 1.408, 25.48], [-1.518, 2.266, 25.48], [-13.896, 3.981, 25.48], [-3.993, 0.55, 25.48], [-8.945, 2.266, 25.48], [-6.469, 3.981, 25.48], [-11.421, 0.55, 25.48]]}, "run_times": ["search of a film's placings with PET-MAD (128 atoms): 49 s on 16 vCPUs (Intel Xeon).", "r²SCAN+rVV10 relaxation of a slab in our DFT code, 2 runs (128 atoms): 328 to 621 s each on 60 vCPUs (AMD EPYC).", "r²SCAN+rVV10 relaxation of a slab in our DFT code, 6 runs (48 to 80 atoms): 29 to 134 s each on 16 vCPUs (AMD EPYC)."]}